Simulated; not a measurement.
{"formula": "Lu3AlO6", "space_group": "R-3", "property": "Bader charges", "method": {"name": "r²SCAN, with Bader's analysis of the density", "program": "our DFT code", "known_error": "In our tests on over 100 crystals, our DFT code's and VASP's mean charges of an element differed by 0.01 e in the median, and by about 0.3 e at most, in perchlorates, where our DFT code's match a calculation with all the electrons."}, "notes": ["A Bader charge is not an oxidation state: in a salt it's usually smaller, and in an alloy it also counts how the atoms share the space.", "Our own script averages the atoms' charges, and gives any maximum of the density on a bond between two like atoms of a non-metal or metalloid to those atoms.", "The remaining notes are on the crystal's structure and ground state.", "The gap in r²SCAN is typically 20 to 30% too narrow, by our tests."], "structure": {"cell": {"a": 9.06, "c": 10.428}, "sites": [["Lu", "18f", 0.0418, 0.2679, 0.2034], ["Al", "3a", 0, 0, 0], ["Al", "3b", 0, 0, 0.5], ["O", "18f", 0.0274, 0.1818, 0.8888], ["O", "18f", 0.0272, 0.1975, 0.4028]], "relaxed_in": "r²SCAN", "starting_structure": "a calculated one from the Materials Project"}, "values": {"mean_charges_e": {"Lu": 2.18, "Al": 2.59, "O": -1.52}, "mean_basin_volumes_Å3": {"Lu": 12.1, "Al": 3.3, "O": 14.0}}, "ground_state": {"method": "r²SCAN", "program": "our DFT code", "energy_above_hull_meV_per_atom": 33, "magnetic_order": "none"}, "run_times": {"this_property": ["Our DFT code, r²SCAN single point with Bader charges (20 atoms, 160 k-points): 17 s on 4 vCPUs (AMD EPYC)."]}}